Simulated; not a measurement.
{"formula": "C5H8N2O3", "space_group": "P2_1", "property": "band gap under pressure", "method": {"name": "r²SCAN+rVV10, from cells of slightly less and more volume with the shape and atoms relaxed, at 0 K", "program": "dft", "known_error": "In our tests of r²SCAN on nine mostly stiff crystals without moments, the gap's dE/d ln V was on average 1.0 eV from the measured one and its dE/dP 7 meV per GPa, though a soft crystal's error per GPa can be many times that."}, "notes": ["Its molecules, chains or layers are only weakly bound to one another, so the modulus, and any slope per GPa, is rough.", "The remaining notes are on the crystal's structure and ground state.", "In a crystal of molecules, the gap in r²SCAN+rVV10 was typically 35 to 45% narrower than by G₀W₀ in our tests."], "values": {"gap_slope_with_pressure_meV_per_GPa": -105, "gap_slope_with_log_volume_eV": 1.95, "least_direct_gap_slope_with_log_volume_eV": 1.96, "hydrostatic_bulk_modulus_GPa": 18.5}, "structure": {"cell": {"a": 4.855, "b": 6.424, "c": 9.375, "beta": 89.52}, "sites": [["C", "2a", -0.0126, 0, 0.2569], ["C", "2a", 0.1074, 0.8773, 0.752], ["C", "2a", 0.1346, 0.92, 0.123], ["C", "2a", 0.1529, 0.4152, 0.3282], ["C", "2a", 0.1999, 0.0394, 0.3712], ["H", "2a", -0.0196, 0.8863, 0.0417], ["H", "2a", 0.146, 0.3742, 0.7048], ["H", "2a", 0.1192, 0.5453, 0.4009], ["H", "2a", 0.2413, 0.7751, 0.1497], ["H", "2a", 0.3098, 0.4682, 0.2515], ["H", "2a", 0.3581, 0.6537, 0.8311], ["H", "2a", 0.3255, 0.0638, 0.9688], ["H", "2a", 0.4081, 0.2655, 0.476], ["O", "2a", 0.2425, 0.0291, 0.7957], ["O", "2a", 0.3161, 0.8884, 0.4264], ["O", "2a", 0.3237, 0.0736, 0.0736], ["N", "2a", 0.1816, 0.6807, 0.7745], ["N", "2a", 0.2525, 0.236, 0.4059]], "relaxed_in": "r²SCAN+rVV10", "starting_structure": "a measured one from the Crystallography Open Database"}, "ground_state": {"method": "r²SCAN+rVV10", "program": "dft", "energy_above_hull_meV_per_atom": 165, "band_gap_eV": 4.83, "magnetic_order": "none"}, "notes_on_the_results": {"notes": ["With 2% less and more volume (steps of 0.02 in ln V), and the shape and atoms relaxed, the pressure changes by +0.40 and −0.34 GPa, which is a bulk modulus of 18.5 GPa. Each 1% of volume changes a by 0.18%, b by 0.33% and c by 0.49%, and the angles too.", "The r²SCAN+rVV10 gap changes by −39 meV when squeezed and by +39 meV when stretched, so dE/d ln V is 1.95 eV and dE/dP is −105.5 meV per GPa.", "The gap stays direct, so the least direct gap has nearly the same slope.", "The remaining notes are on the crystal's structure and ground state.", "Its volume ends 6% smaller than in the measured structure from which it began. The calculation leaves out thermal and zero-point expansion.", "Another structure of this formula, a measured one (COD 2008677) in space group P2_1/c, made of separate C₅H₆O₂N₂ and H₂O groups, lies 29 meV per atom below the crystal."]}, "run_times": {"this_property": ["r²SCAN+rVV10 relaxation in a fixed cell, 9 runs (36 atoms, 120 k-points): from 15 s (4 steps) to 64 s (9 steps) on 16 vCPUs, summing to 5.3 min.", "r²SCAN+rVV10 single point with band energies, 3 runs (36 atoms, 36 k-points): from 8 s (bands at 63 k-points) to 10 s (bands at 57 k-points) on 16 vCPUs (AMD EPYC), summing to 28 s.", "Together these used 92 vCPU-minutes."]}}